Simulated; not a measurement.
{"formula": "EuPdP", "space_group": "P6_3/mmc", "property": "plasma frequency and Fermi velocity", "method": {"name": "r²SCAN", "program": "The DFT code and BoltzTraP2 26.3.1", "known_error": "In our tests on 28 metals, its plasma frequencies missed the measured ones by 13% in the median and were mostly too high, most of all in the magnets Fe and FeSn, at 1.7 and 2.6 times the measured."}, "notes": ["BoltzTraP2 interpolated the bands from 150 irreducible k-points. The sums over the Fermi surface are at 300 K, without spin–orbit coupling. The plasma frequency is Drude's, unscreened. All electrons are taken to have one mean free path λ, which isn't calculated. Correlations that make electrons heavier are left out.", "These are the figures of the magnetic order that is given, and can change much with that order.", "The remaining notes are on the crystal's structure and ground state.", "r²SCAN puts Eu's filled 4f levels too high, which narrows the gap of a compound of divalent Eu or closes it, and its volume can be 5% too small. It also binds trivalent Eu too weakly, by about 0.6 eV for each Eu atom beyond its usual error, in our test against measurement.", "r²SCAN can choose the wrong magnetic order in a metal."], "caution": "The crystal's structure or ground state is in some doubt; see the notes after the results.", "structure": {"cell": {"a": 4.145, "c": 8.327}, "sites": [["Eu", "2a", 0, 0, 0], ["Pd", "2c", "1/3", "2/3", 0.25], ["P", "2d", "1/3", "2/3", 0.75]], "relaxed_in": "r²SCAN", "starting_structure": "a calculated one from the Materials Project"}, "values": {"plasma_frequency_eV": 3.73, "rms_fermi_velocity_1e5_m_per_s": 2.85, "resistivity_times_mean_free_path_1e-16_ohm_m2": 14.7, "lowest_plasma_frequency_eV": 1.51, "highest_plasma_frequency_eV": 4.44, "resistivity_times_mean_free_path_along_best_axis_1e-16_ohm_m2": 11.3, "resistivity_times_mean_free_path_along_worst_axis_1e-16_ohm_m2": 37.2, "spin_polarisation_of_current_percent": -38}, "ground_state": {"method": "r²SCAN", "program": "dft", "energy_above_hull_meV_per_atom": 0, "magnetic_order": "ferromagnetic", "kind_of_order_is_decided_in_this_method": false}, "notes_on_the_results": {"notes": ["The plasma frequency is 4.44 eV in the ab plane and 1.51 along c, with a root mean square of 3.73.", "The resistivity times λ is 11.3 × 10⁻¹⁶ Ω m² in the ab plane and 37.2 along c, with a harmonic mean of 14.7.", "The mean plasma frequency is 2.08 eV for the majority spin and 3.09 eV for the minority spin, which add in squares. In these sums the two spins have 1.24 and 0.11 states per eV and atom, with root-mean-square velocities of 1.66 and 8.39 × 10⁵ m/s. With one relaxation time, the current's spin polarisation is 38%, in favour of the minority spin.", "The remaining notes are on the crystal's structure and ground state.", "Learned potentials relaxed some other structures of this formula and put them higher, and DFT didn't calculate them, so one may still be lower.", "The magnetic order is undecided, since the lowest states are too close to rank with confidence."]}, "run_times": {"this_property": ["r²SCAN single point with band energies (6 atoms, 864 k-points, bands at 64 k-points, spin-polarised): 30 s on 4 vCPUs (AMD EPYC).", "r²SCAN single point with band energies, 2 runs (6 atoms, 864 k-points, spin-polarised): 15 s (bands at 150 k-points) and 16 s (bands at 320 k-points) on 16 vCPUs (AMD EPYC).", "BoltzTraP2, band interpolation and Boltzmann transport, 2 runs (6 atoms): 31 s (23 bands, 150 irreducible k-points) and 33 s (22 bands, 64 irreducible k-points) on 4 vCPUs (AMD EPYC).", "Together these used 15 vCPU-minutes."]}}